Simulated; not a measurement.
{"material": "amorphous Ti₀.₈Si₀.₂O₁.₇₁N₀.₁₉ on 4H-SiC", "family": "amorphous insulators on GaN and silicon carbide", "design": {"channel": "4H-SiC", "host": "Ti", "guest": "Si", "share": 0.2, "nitrogen": 0.1}, "what": "one periodic stack of amorphous Ti₀.₈Si₀.₂O₁.₇₁N₀.₁₉ and 4H-SiC(0001), with two interfaces", "formula": "Ti28C120H24N8O70Si127", "method": "Quenched from the melt with the learned potential PET-MAD, and partly relaxed in r²SCAN with the channel's inner planes held. The barriers use this stack's line-up, HSE06 edges for the channel, and dielectric-dependent PBE0 edges for the vibrating glass. The channel is two mirrored halves, whose backs are capped with hydrogen and face each other across a gap.", "check_against_measurements": {"summary": "Barriers for holes were compared with 18 photoemission values from three groups, mostly of simple oxides on GaN. A change of insulator within one group's values was 0.63 eV off, against 1.03 eV for predicting no change, but among the metal oxides alone it was hardly better than predicting no change. Barriers for electrons failed the same check (1.6 eV off, no better than no change), and oxynitrides, the interface's own dipole and the other properties are unchecked.", "properties": {"barrier for holes": {"bar": "missed, with an error in a change of 0.63 eV, where 0.5 was allowed and predicting no change gives 1.03", "least_change_taken_as_resolved": "0.65 eV"}}, "failed": {"barrier for electrons": "an error in a change of 1.63 eV, against a bar of 0.50 and 1.60 for predicting no change"}}, "known_limit": "Against 12 measured cases on GaN and SiC, ten of this method's conduction edges were within about 0.8 eV, as often high as low. MgO's was about 3 eV too low, and that of an oxide of Al and Ti 1.5 eV too high. So a change in the barrier for electrons between insulators was no better than predicting none.", "caveats": ["By our own rule, a cell is partly crystallised if its cations' strongest Bragg peak is over half a perfect crystal's. Glassy ones have 0.15 to 0.4 of it, and some lie between.", "The hybrid's gaps of these glasses can miss those of real films by about 2 eV either way. Silica's is 9.9 eV against a measured 8.9 (Afanas'ev and Stesmans, 2000), and MgO's barriers on GaN are 2.3 eV for holes and 0.1 for electrons, against a measured 1.2 and 2.8 (Supardan and colleagues, 2019)."], "quench_ps": 14.1, "partly_crystallised": false, "strongest_bragg_peak_of_the_cations": 0.251, "barriers_ev": {"electrons": -0.263, "holes": 1.791}, "r2scan_gap_at_one_k_point_ev": 1.83, "largest_force_left_ev_angstrom": 0.216, "structure_from_learned_potential": {"lattice_angstrom": [[9.228, 5.328, 0.0], [-9.228, 5.328, 0.0], [0.0, 0.0, 45.074]], "sites_fractional": [["Si", 0.0008, 0.5067, 0.6081], ["Si", 0.1712, 0.8425, 0.6099], ["Si", 0.0004, 0.0046, 0.6065], ["Si", 0.1693, 0.3379, 0.6069], ["Si", 0.3385, 0.6754, 0.6083], ["Si", 0.3363, 0.171, 0.6097], ["Si", 0.5038, 0.5036, 0.6081], ["Si", 0.6696, 0.8401, 0.6066], ["Si", 0.5038, 0.0063, 0.6083], ["Si", 0.6661, 0.3361, 0.6083], ["Si", 0.8317, 0.6714, 0.6091], ["Si", 0.8341, 0.1723, 0.6074], ["C", 0.169, 0.6729, 0.5952], ["C", 0.3366, 0.0054, 0.5945], ["C", 0.17, 0.1707, 0.5942], ["C", 0.3368, 0.5057, 0.5947], ["C", 0.5031, 0.8401, 0.5935], ["C", 0.5008, 0.3364, 0.594], ["C", 0.667, 0.6714, 0.5937], ["C", 0.8347, 0.0063, 0.5929], ["C", 0.6685, 0.172, 0.5938], ["C", 0.8328, 0.5038, 0.5947], ["C", 0.0017, 0.8362, 0.5949], ["C", 0.0017, 0.3388, 0.5944], ["Si", 0.1671, 0.6682, 0.5528], ["Si", 0.3338, 0.0009, 0.5526], ["Si", 0.1678, 0.1672, 0.5523], ["Si", 0.3343, 0.5012, 0.5524], ["Si", 0.5003, 0.8346, 0.552], ["Si", 0.5, 0.3335, 0.5524], ["Si", 0.6666, 0.6672, 0.5521], ["Si", 0.8332, 0.001, 0.5517], ["Si", 0.6666, 0.1674, 0.5521], ["Si", 0.8329, 0.5006, 0.5526], ["Si", 0.0004, 0.8334, 0.5527], ["Si", 1.0, 0.3342, 0.5522], ["C", 0.1667, 0.5, 0.5383], ["C", 0.3333, 0.8333, 0.5383], ["C", 0.1667, 1.0, 0.5383], ["C", 0.3333, 0.3333, 0.5383], ["C", 0.5, 0.6667, 0.5383], ["C", 0.5, 0.1667, 0.5383], ["C", 0.6667, 0.5, 0.5383], ["C", 0.8333, 0.8333, 0.5383], ["C", 0.6667, 1.0, 0.5383], ["C", 0.8333, 0.3333, 0.5383], ["C", 0.0, 0.6667, 0.5383], ["C", 0.0, 0.1667, 0.5383], ["Si", 0.1667, 0.5, 0.4963], ["Si", 0.3333, 0.8333, 0.4963], ["Si", 0.1667, 1.0, 0.4963], ["Si", 0.3333, 0.3333, 0.4963], ["Si", 0.5, 0.6667, 0.4963], ["Si", 0.5, 0.1667, 0.4963], ["Si", 0.6667, 0.5, 0.4963], ["Si", 0.8333, 0.8333, 0.4963], ["Si", 0.6667, 1.0, 0.4963], ["Si", 0.8333, 0.3333, 0.4963], ["Si", 0.0, 0.6667, 0.4963], ["Si", 0.0, 0.1667, 0.4963], ["C", 0.1667, 0.6667, 0.4823], ["C", 0.3333, 0.0, 0.4823], ["C", 0.1667, 0.1667, 0.4823], ["C", 0.3333, 0.5, 0.4823], ["C", 0.5, 0.8333, 0.4823], ["C", 0.5, 0.3333, 0.4823], ["C", 0.6667, 0.6667, 0.4823], ["C", 0.8333, 0.0, 0.4823], ["C", 0.6667, 0.1667, 0.4823], ["C", 0.8333, 0.5, 0.4823], ["C", 0.0, 0.8333, 0.4823], ["C", 0.0, 0.3333, 0.4823], ["Si", 0.1667, 0.6667, 0.4404], ["Si", 0.3333, 0.0, 0.4404], ["Si", 0.1667, 0.1667, 0.4404], ["Si", 0.3333, 0.5, 0.4404], ["Si", 0.5, 0.8333, 0.4404], ["Si", 0.5, 0.3333, 0.4404], ["Si", 0.6667, 0.6667, 0.4404], ["Si", 0.8333, 0.0, 0.4404], ["Si", 0.6667, 0.1667, 0.4404], ["Si", 0.8333, 0.5, 0.4404], ["Si", 0.0, 0.8333, 0.4404], ["Si", 0.0, 0.3333, 0.4404], ["C", 1.0, 0.5, 0.4266], ["C", 0.1667, 0.8333, 0.4266], ["C", 0.0, 0.0, 0.4266], ["C", 0.1667, 0.3333, 0.4266], ["C", 0.3333, 0.6667, 0.4266], ["C", 0.3333, 0.1667, 0.4266], ["C", 0.5, 0.5, 0.4266], ["C", 0.6667, 0.8333, 0.4266], ["C", 0.5, 1.0, 0.4266], ["C", 0.6667, 0.3333, 0.4266], ["C", 0.8333, 0.6667, 0.4266], ["C", 0.8333, 0.1667, 0.4266], ["Si", 1.0, 0.5, 0.3845], ["Si", 0.1667, 0.8333, 0.3845], ["Si", 0.0, 0.0, 0.3845], ["Si", 0.1667, 0.3333, 0.3845], ["Si", 0.3333, 0.6667, 0.3845], ["Si", 0.3333, 0.1667, 0.3845], ["Si", 0.5, 0.5, 0.3845], ["Si", 0.6667, 0.8333, 0.3845], ["Si", 0.5, 1.0, 0.3845], ["Si", 0.6667, 0.3333, 0.3845], ["Si", 0.8333, 0.6667, 0.3845], ["Si", 0.8333, 0.1667, 0.3845], ["C", 0.1667, 0.6667, 0.3705], ["C", 0.3333, 0.0, 0.3705], ["C", 0.1667, 0.1667, 0.3705], ["C", 0.3333, 0.5, 0.3705], ["C", 0.5, 0.8333, 0.3705], ["C", 0.5, 0.3333, 0.3705], ["C", 0.6667, 0.6667, 0.3705], ["C", 0.8333, 0.0, 0.3705], ["C", 0.6667, 0.1667, 0.3705], ["C", 0.8333, 0.5, 0.3705], ["C", 0.0, 0.8333, 0.3705], ["C", 0.0, 0.3333, 0.3705], ["H", 0.1667, 0.6667, 0.3468], ["H", 0.3333, 0.0, 0.3468], ["H", 0.1667, 0.1667, 0.3468], ["H", 0.3333, 0.5, 0.3468], ["H", 0.5, 0.8333, 0.3468], ["H", 0.5, 0.3333, 0.3468], ["H", 0.6667, 0.6667, 0.3468], ["H", 0.8333, 0.0, 0.3468], ["H", 0.6667, 0.1667, 0.3468], ["H", 0.8333, 0.5, 0.3468], ["H", 0.0, 0.8333, 0.3468], ["H", 0.0, 0.3333, 0.3468], ["Si", 0.0007, 0.5018, 0.9993], ["Si", 0.1668, 0.8308, 0.9998], ["Si", 0.9976, 0.9961, 0.9991], ["Si", 0.1668, 0.3352, 0.9993], ["Si", 0.3348, 0.6671, 0.0001], ["Si", 0.3304, 0.1622, 0.0002], ["Si", 0.4954, 0.4998, 0.9991], ["Si", 0.6644, 0.8342, 0.0028], ["Si", 0.4958, 0.9975, 0.0012], ["Si", 0.6642, 0.3295, 0.9985], ["Si", 0.8306, 0.6678, 0.0001], ["Si", 0.8345, 0.172, 0.9985], ["C", 0.1668, 0.6657, 0.0137], ["C", 0.3303, 0.9973, 0.0149], ["C", 0.1636, 0.1656, 0.0127], ["C", 0.3316, 0.4997, 0.0142], ["C", 0.4972, 0.8327, 0.0154], ["C", 0.4984, 0.333, 0.0126], ["C", 0.6637, 0.665, 0.0141], ["C", 0.8346, 0.0035, 0.0133], ["C", 0.6658, 0.1652, 0.0137], ["C", 0.8314, 0.4995, 0.0124], ["C", 0.9998, 0.832, 0.0139], ["C", 1.0, 0.335, 0.0135], ["Si", 0.1667, 0.6664, 0.0557], ["Si", 0.3326, 0.9994, 0.0562], ["Si", 0.1659, 0.1664, 0.0553], ["Si", 0.3329, 0.4999, 0.0558], ["Si", 0.4991, 0.8331, 0.0565], ["Si", 0.4999, 0.3334, 0.0552], ["Si", 0.6659, 0.6658, 0.056], ["Si", 0.8342, 0.0015, 0.0556], ["Si", 0.6668, 0.1665, 0.0556], ["Si", 0.8329, 0.4997, 0.0552], ["Si", 0.0003, 0.8333, 0.0557], ["Si", 0.0, 0.3337, 0.0555], ["C", 0.1667, 0.5, 0.0697], ["C", 0.3333, 0.8333, 0.0697], ["C", 0.1667, 1.0, 0.0697], ["C", 0.3333, 0.3333, 0.0697], ["C", 0.5, 0.6667, 0.0697], ["C", 0.5, 0.1667, 0.0697], ["C", 0.6667, 0.5, 0.0697], ["C", 0.8333, 0.8333, 0.0697], ["C", 0.6667, 1.0, 0.0697], ["C", 0.8333, 0.3333, 0.0697], ["C", 0.0, 0.6667, 0.0697], ["C", 0.0, 0.1667, 0.0697], ["Si", 0.1667, 0.5, 0.1117], ["Si", 0.3333, 0.8333, 0.1117], ["Si", 0.1667, 1.0, 0.1117], ["Si", 0.3333, 0.3333, 0.1117], ["Si", 0.5, 0.6667, 0.1117], ["Si", 0.5, 0.1667, 0.1117], ["Si", 0.6667, 0.5, 0.1117], ["Si", 0.8333, 0.8333, 0.1117], ["Si", 0.6667, 1.0, 0.1117], ["Si", 0.8333, 0.3333, 0.1117], ["Si", 0.0, 0.6667, 0.1117], ["Si", 0.0, 0.1667, 0.1117], ["C", 0.1667, 0.6667, 0.1257], ["C", 0.3333, 0.0, 0.1257], ["C", 0.1667, 0.1667, 0.1257], ["C", 0.3333, 0.5, 0.1257], ["C", 0.5, 0.8333, 0.1257], ["C", 0.5, 0.3333, 0.1257], ["C", 0.6667, 0.6667, 0.1257], ["C", 0.8333, 0.0, 0.1257], ["C", 0.6667, 0.1667, 0.1257], ["C", 0.8333, 0.5, 0.1257], ["C", 0.0, 0.8333, 0.1257], ["C", 0.0, 0.3333, 0.1257], ["Si", 0.1667, 0.6667, 0.1676], ["Si", 0.3333, 0.0, 0.1676], ["Si", 0.1667, 0.1667, 0.1676], ["Si", 0.3333, 0.5, 0.1676], ["Si", 0.5, 0.8333, 0.1676], ["Si", 0.5, 0.3333, 0.1676], ["Si", 0.6667, 0.6667, 0.1676], ["Si", 0.8333, 0.0, 0.1676], ["Si", 0.6667, 0.1667, 0.1676], ["Si", 0.8333, 0.5, 0.1676], ["Si", 0.0, 0.8333, 0.1676], ["Si", 0.0, 0.3333, 0.1676], ["C", 1.0, 0.5, 0.1814], ["C", 0.1667, 0.8333, 0.1814], ["C", 0.0, 0.0, 0.1814], ["C", 0.1667, 0.3333, 0.1814], ["C", 0.3333, 0.6667, 0.1814], ["C", 0.3333, 0.1667, 0.1814], ["C", 0.5, 0.5, 0.1814], ["C", 0.6667, 0.8333, 0.1814], ["C", 0.5, 1.0, 0.1814], ["C", 0.6667, 0.3333, 0.1814], ["C", 0.8333, 0.6667, 0.1814], ["C", 0.8333, 0.1667, 0.1814], ["Si", 1.0, 0.5, 0.2234], ["Si", 0.1667, 0.8333, 0.2234], ["Si", 0.0, 0.0, 0.2234], ["Si", 0.1667, 0.3333, 0.2234], ["Si", 0.3333, 0.6667, 0.2234], ["Si", 0.3333, 0.1667, 0.2234], ["Si", 0.5, 0.5, 0.2234], ["Si", 0.6667, 0.8333, 0.2234], ["Si", 0.5, 1.0, 0.2234], ["Si", 0.6667, 0.3333, 0.2234], ["Si", 0.8333, 0.6667, 0.2234], ["Si", 0.8333, 0.1667, 0.2234], ["C", 0.1667, 0.6667, 0.2374], ["C", 0.3333, 0.0, 0.2374], ["C", 0.1667, 0.1667, 0.2374], ["C", 0.3333, 0.5, 0.2374], ["C", 0.5, 0.8333, 0.2374], ["C", 0.5, 0.3333, 0.2374], ["C", 0.6667, 0.6667, 0.2374], ["C", 0.8333, 0.0, 0.2374], ["C", 0.6667, 0.1667, 0.2374], ["C", 0.8333, 0.5, 0.2374], ["C", 0.0, 0.8333, 0.2374], ["C", 0.0, 0.3333, 0.2374], ["H", 0.1667, 0.6667, 0.2612], ["H", 0.3333, 0.0, 0.2612], ["H", 0.1667, 0.1667, 0.2612], ["H", 0.3333, 0.5, 0.2612], ["H", 0.5, 0.8333, 0.2612], ["H", 0.5, 0.3333, 0.2612], ["H", 0.6667, 0.6667, 0.2612], ["H", 0.8333, 0.0, 0.2612], ["H", 0.6667, 0.1667, 0.2612], ["H", 0.8333, 0.5, 0.2612], ["H", 0.0, 0.8333, 0.2612], ["H", 0.0, 0.3333, 0.2612], ["Ti", 0.0974, 0.6573, 0.9286], ["O", 0.2194, 0.0761, 0.9106], ["O", 0.6546, 0.3222, 0.6452], ["O", 0.6405, 0.5039, 0.6938], ["Ti", 0.5294, 0.8412, 0.9418], ["O", 0.5179, 0.4963, 0.6446], ["O", 0.1621, 0.7554, 0.752], ["O", 0.7081, 0.635, 0.8792], ["Ti", 0.6266, 0.144, 0.9396], ["Ti", 0.9887, 0.5162, 0.684], ["Ti", 0.108, 0.9003, 0.8836], ["O", 0.2349, 0.8295, 0.9089], ["O", 0.2066, 0.8568, 0.8136], ["Si", 0.8592, 0.8821, 0.7698], ["Ti", 0.3117, 0.9969, 0.6749], ["O", 0.64, 0.9954, 0.9192], ["N", 0.6892, 0.0202, 0.6898], ["O", 0.9059, 0.1359, 0.849], ["Ti", 0.6916, 0.1835, 0.6734], ["O", 0.097, 0.3029, 0.7982], ["O", 0.0094, 0.6785, 0.703], ["O", 0.6571, 0.8374, 0.967], ["O", 0.9929, 0.793, 0.9188], ["O", 0.1659, 0.2274, 0.8602], ["Ti", 0.0464, 0.0364, 0.7226], ["O", 0.7661, 0.4259, 0.8505], ["O", 0.2367, 0.1526, 0.8053], ["O", 0.0205, 0.3865, 0.7514], ["O", 0.7867, 0.8453, 0.9206], ["O", 0.347, 0.3814, 0.9074], ["O", 0.4746, 0.5017, 0.963], ["O", 0.8733, 0.5468, 0.7499], ["Ti", 0.6972, 0.0002, 0.7313], ["O", 0.825, 0.1726, 0.6441], ["O", 0.3521, 0.6757, 0.9635], ["O", 0.4575, 0.2768, 0.7472], ["O", 0.514, 0.0119, 0.645], ["N", 0.3303, 0.4984, 0.7619], ["O", 0.3788, 0.8822, 0.6934], ["Ti", 0.5051, 0.6981, 0.7696], ["O", 0.7752, 0.32, 0.7887], ["Ti", 0.4896, 0.8263, 0.6719], ["Ti", 0.3182, 0.052, 0.8179], ["Ti", 0.2542, 0.7657, 0.7868], ["N", 0.3502, 0.1783, 0.6479], ["O", 0.845, 0.1991, 0.9618], ["O", 0.9365, 0.538, 0.9057], ["Ti", 0.1681, 0.3348, 0.682], ["O", 0.8279, 0.3454, 0.6971], ["O", 0.3587, 0.6985, 0.6439], ["O", 0.667, 0.8929, 0.8614], ["Ti", 0.0726, 0.1493, 0.8172], ["O", 0.1591, 0.1998, 0.744], ["N", 0.6588, 0.1484, 0.7456], ["Ti", 0.3423, 0.5018, 0.9362], ["O", 0.9641, 0.8329, 0.749], ["O", 0.1724, 0.8247, 0.9632], ["O", 0.0088, 0.5076, 0.9626], ["Ti", 0.8374, 0.3592, 0.751], ["O", 0.6687, 0.151, 0.8626], ["Si", 0.1549, 0.4424, 0.7755], ["Ti", 0.6199, 0.136, 0.7878], ["O", 0.984, 0.0087, 0.642], ["O", 0.6989, 0.7467, 0.777], ["N", 0.1711, 0.3504, 0.9607], ["O", 0.5286, 0.1903, 0.8208], ["O", 0.4316, 0.7737, 0.7941], ["O", 0.8122, 0.669, 0.6446], ["Ti", 0.3151, 0.0055, 0.9375], ["O", 0.8285, 0.6844, 0.9638], ["O", 0.945, 0.9739, 0.7994], ["O", 0.1686, 0.5246, 0.9201], ["O", 0.9845, 0.972, 0.9627], ["N", 0.8679, 0.0038, 0.7441], ["O", 0.171, 0.3421, 0.6431], ["Ti", 0.8503, 0.5835, 0.8753], ["O", 0.1294, 0.4728, 0.6931], ["O", 0.5143, 0.1762, 0.6928], ["O", 0.5421, 0.8248, 0.7403], ["O", 0.6842, 0.0401, 0.8114], ["Si", 0.0025, 0.7032, 0.7387], ["O", 0.6601, 0.3073, 0.9627], ["Ti", 0.4986, 0.3314, 0.6697], ["O", 0.3427, 0.3632, 0.6976], ["Si", 0.0078, 0.1399, 0.8779], ["O", 0.4873, 0.6881, 0.913], ["N", 0.4837, 0.9866, 0.9626], ["O", 0.3198, 0.1348, 0.9648], ["Si", 0.8974, 0.8266, 0.9422], ["O", 0.5055, 0.2945, 0.8701], ["Ti", 0.4182, 0.0997, 0.7342], ["Ti", 0.3255, 0.2307, 0.8854], ["O", 0.1546, 0.5718, 0.7944], ["O", 0.4058, 0.0253, 0.7751], ["Ti", 0.0247, 0.3446, 0.9391], ["O", 0.5321, 0.698, 0.688], ["O", 0.2649, 0.0376, 0.8574], ["O", 0.4825, 0.1324, 0.917], ["O", 0.0061, 0.7395, 0.8601], ["Si", 0.7239, 0.0493, 0.8465], ["Ti", 0.677, 0.6588, 0.6741], ["Ti", 0.8459, 0.9909, 0.6684], ["O", 0.1875, 0.8672, 0.646], ["Si", 0.621, 0.2684, 0.8518], ["O", 0.9892, 0.2166, 0.9065], ["Ti", 0.6623, 0.7683, 0.8908], ["Ti", 0.3386, 0.3498, 0.7395], ["N", 0.2368, 0.0268, 0.7123], ["O", 0.8362, 0.8504, 0.6909], ["O", 0.9829, 0.9764, 0.8781], ["O", 0.6772, 0.8511, 0.6433], ["O", 0.0219, 0.1439, 0.6918], ["O", 0.9944, 0.5139, 0.6444]]}, "structure_after_r2scan": {"lattice_angstrom": [[9.228, 5.328, 0.0], [-9.228, 5.328, 0.0], [0.0, 0.0, 45.074]], "sites_fractional": [["Si", 0.0014, 0.5035, 0.6085], ["Si", 0.1699, 0.8384, 0.6085], ["Si", 0.9998, 0.0025, 0.6062], ["Si", 0.1686, 0.3346, 0.6076], ["Si", 0.3377, 0.6729, 0.609], ["Si", 0.3352, 0.1684, 0.609], ["Si", 0.5034, 0.5014, 0.6082], ["Si", 0.6682, 0.8364, 0.6063], ["Si", 0.5012, 0.0021, 0.6081], ["Si", 0.6669, 0.3339, 0.6079], ["Si", 0.832, 0.6691, 0.6087], ["Si", 0.833, 0.1681, 0.6074], ["C", 0.1686, 0.6696, 0.5952], ["C", 0.3356, 0.0027, 0.594], ["C", 0.1691, 0.1688, 0.594], ["C", 0.3357, 0.5033, 0.5953], ["C", 0.5018, 0.8367, 0.5937], ["C", 0.5011, 0.3348, 0.5941], ["C", 0.6667, 0.6687, 0.5937], ["C", 0.8335, 0.0028, 0.5928], ["C", 0.6673, 0.1684, 0.594], ["C", 0.834, 0.502, 0.5949], ["C", 0.0011, 0.8343, 0.5946], ["C", 0.0014, 0.3358, 0.5948], ["Si", 0.1671, 0.6673, 0.5527], ["Si", 0.3338, 0.0006, 0.5523], ["Si", 0.1676, 0.167, 0.5522], ["Si", 0.334, 0.5008, 0.5526], ["Si", 0.5001, 0.8339, 0.552], ["Si", 0.5, 0.3333, 0.5523], ["Si", 0.6664, 0.6667, 0.552], ["Si", 0.833, 0.0005, 0.5516], ["Si", 0.6664, 0.1666, 0.5521], ["Si", 0.8333, 0.5003, 0.5525], ["Si", 0.0002, 0.833, 0.5524], ["Si", 0.0001, 0.3336, 0.5524], ["C", 0.1667, 0.5, 0.5383], ["C", 0.3333, 0.8333, 0.5383], ["C", 0.1667, 1.0, 0.5383], ["C", 0.3333, 0.3333, 0.5383], ["C", 0.5, 0.6667, 0.5383], ["C", 0.5, 0.1667, 0.5383], ["C", 0.6667, 0.5, 0.5383], ["C", 0.8333, 0.8333, 0.5383], ["C", 0.6667, 1.0, 0.5383], ["C", 0.8333, 0.3333, 0.5383], ["C", 0.0, 0.6667, 0.5383], ["C", 0.0, 0.1667, 0.5383], ["Si", 0.1667, 0.5, 0.4963], ["Si", 0.3333, 0.8333, 0.4963], ["Si", 0.1667, 1.0, 0.4963], ["Si", 0.3333, 0.3333, 0.4963], ["Si", 0.5, 0.6667, 0.4963], ["Si", 0.5, 0.1667, 0.4963], ["Si", 0.6667, 0.5, 0.4963], ["Si", 0.8333, 0.8333, 0.4963], ["Si", 0.6667, 1.0, 0.4963], ["Si", 0.8333, 0.3333, 0.4963], ["Si", 0.0, 0.6667, 0.4963], ["Si", 0.0, 0.1667, 0.4963], ["C", 0.1667, 0.6667, 0.4823], ["C", 0.3333, 0.0, 0.4823], ["C", 0.1667, 0.1667, 0.4823], ["C", 0.3333, 0.5, 0.4823], ["C", 0.5, 0.8333, 0.4823], ["C", 0.5, 0.3333, 0.4823], ["C", 0.6667, 0.6667, 0.4823], ["C", 0.8333, 0.0, 0.4823], ["C", 0.6667, 0.1667, 0.4823], ["C", 0.8333, 0.5, 0.4823], ["C", 0.0, 0.8333, 0.4823], ["C", 0.0, 0.3333, 0.4823], ["Si", 0.1667, 0.6667, 0.4404], ["Si", 0.3333, 0.0, 0.4404], ["Si", 0.1667, 0.1667, 0.4404], ["Si", 0.3333, 0.5, 0.4404], ["Si", 0.5, 0.8333, 0.4404], ["Si", 0.5, 0.3333, 0.4404], ["Si", 0.6667, 0.6667, 0.4404], ["Si", 0.8333, 0.0, 0.4404], ["Si", 0.6667, 0.1667, 0.4404], ["Si", 0.8333, 0.5, 0.4404], ["Si", 0.0, 0.8333, 0.4404], ["Si", 0.0, 0.3333, 0.4404], ["C", 1.0, 0.5, 0.4266], ["C", 0.1667, 0.8333, 0.4266], ["C", 0.0, 0.0, 0.4266], ["C", 0.1667, 0.3333, 0.4266], ["C", 0.3333, 0.6667, 0.4266], ["C", 0.3333, 0.1667, 0.4266], ["C", 0.5, 0.5, 0.4266], ["C", 0.6667, 0.8333, 0.4266], ["C", 0.5, 1.0, 0.4266], ["C", 0.6667, 0.3333, 0.4266], ["C", 0.8333, 0.6667, 0.4266], ["C", 0.8333, 0.1667, 0.4266], ["Si", 1.0, 0.5, 0.3845], ["Si", 0.1667, 0.8333, 0.3845], ["Si", 0.0, 0.0, 0.3845], ["Si", 0.1667, 0.3333, 0.3845], ["Si", 0.3333, 0.6667, 0.3845], ["Si", 0.3333, 0.1667, 0.3845], ["Si", 0.5, 0.5, 0.3845], ["Si", 0.6667, 0.8333, 0.3845], ["Si", 0.5, 1.0, 0.3845], ["Si", 0.6667, 0.3333, 0.3845], ["Si", 0.8333, 0.6667, 0.3845], ["Si", 0.8333, 0.1667, 0.3845], ["C", 0.1667, 0.6667, 0.3705], ["C", 0.3333, 0.0, 0.3705], ["C", 0.1667, 0.1667, 0.3705], ["C", 0.3333, 0.5, 0.3705], ["C", 0.5, 0.8333, 0.3705], ["C", 0.5, 0.3333, 0.3705], ["C", 0.6667, 0.6667, 0.3705], ["C", 0.8333, 0.0, 0.3705], ["C", 0.6667, 0.1667, 0.3705], ["C", 0.8333, 0.5, 0.3705], ["C", 0.0, 0.8333, 0.3705], ["C", 0.0, 0.3333, 0.3705], ["H", 0.1667, 0.6667, 0.3468], ["H", 0.3333, 0.0, 0.3468], ["H", 0.1667, 0.1667, 0.3468], ["H", 0.3333, 0.5, 0.3468], ["H", 0.5, 0.8333, 0.3468], ["H", 0.5, 0.3333, 0.3468], ["H", 0.6667, 0.6667, 0.3468], ["H", 0.8333, 0.0, 0.3468], ["H", 0.6667, 0.1667, 0.3468], ["H", 0.8333, 0.5, 0.3468], ["H", 0.0, 0.8333, 0.3468], ["H", 0.0, 0.3333, 0.3468], ["Si", 0.0012, 0.4993, 0.9994], ["Si", 0.1656, 0.8284, 0.0012], ["Si", 0.9968, 0.9921, 0.9991], ["Si", 0.1671, 0.3319, 0.9995], ["Si", 0.3342, 0.6652, 0.9998], ["Si", 0.3294, 0.1599, 0.0008], ["Si", 0.4955, 0.4977, 0.9995], ["Si", 0.6635, 0.8326, 0.0021], ["Si", 0.4951, 0.9958, 0.0012], ["Si", 0.6643, 0.3273, 0.9985], ["Si", 0.83, 0.6649, 0.0004], ["Si", 0.8348, 0.1693, 0.9984], ["C", 0.1666, 0.6634, 0.014], ["C", 0.3305, 0.996, 0.0153], ["C", 0.1628, 0.1624, 0.013], ["C", 0.3315, 0.4981, 0.0142], ["C", 0.497, 0.8311, 0.0151], ["C", 0.4985, 0.3309, 0.0126], ["C", 0.6634, 0.664, 0.014], ["C", 0.8342, 0.0007, 0.0129], ["C", 0.6659, 0.1632, 0.0136], ["C", 0.8314, 0.4971, 0.0124], ["C", 0.9986, 0.8293, 0.0143], ["C", 0.0, 0.3326, 0.0135], ["Si", 0.1668, 0.6658, 0.0558], ["Si", 0.3329, 0.9991, 0.0564], ["Si", 0.1654, 0.1657, 0.0554], ["Si", 0.3327, 0.4997, 0.0558], ["Si", 0.499, 0.8328, 0.0564], ["Si", 0.4999, 0.333, 0.0552], ["Si", 0.6657, 0.6657, 0.0559], ["Si", 0.834, 0.0009, 0.0554], ["Si", 0.6668, 0.1659, 0.0555], ["Si", 0.8329, 0.4993, 0.0552], ["Si", 0.9999, 0.8328, 0.0559], ["Si", 0.0, 0.3332, 0.0555], ["C", 0.1667, 0.5, 0.0697], ["C", 0.3333, 0.8333, 0.0697], ["C", 0.1667, 1.0, 0.0697], ["C", 0.3333, 0.3333, 0.0697], ["C", 0.5, 0.6667, 0.0697], ["C", 0.5, 0.1667, 0.0697], ["C", 0.6667, 0.5, 0.0697], ["C", 0.8333, 0.8333, 0.0697], ["C", 0.6667, 1.0, 0.0697], ["C", 0.8333, 0.3333, 0.0697], ["C", 0.0, 0.6667, 0.0697], ["C", 0.0, 0.1667, 0.0697], ["Si", 0.1667, 0.5, 0.1117], ["Si", 0.3333, 0.8333, 0.1117], ["Si", 0.1667, 1.0, 0.1117], ["Si", 0.3333, 0.3333, 0.1117], ["Si", 0.5, 0.6667, 0.1117], ["Si", 0.5, 0.1667, 0.1117], ["Si", 0.6667, 0.5, 0.1117], ["Si", 0.8333, 0.8333, 0.1117], ["Si", 0.6667, 1.0, 0.1117], ["Si", 0.8333, 0.3333, 0.1117], ["Si", 0.0, 0.6667, 0.1117], ["Si", 0.0, 0.1667, 0.1117], ["C", 0.1667, 0.6667, 0.1257], ["C", 0.3333, 0.0, 0.1257], ["C", 0.1667, 0.1667, 0.1257], ["C", 0.3333, 0.5, 0.1257], ["C", 0.5, 0.8333, 0.1257], ["C", 0.5, 0.3333, 0.1257], ["C", 0.6667, 0.6667, 0.1257], ["C", 0.8333, 0.0, 0.1257], ["C", 0.6667, 0.1667, 0.1257], ["C", 0.8333, 0.5, 0.1257], ["C", 0.0, 0.8333, 0.1257], ["C", 0.0, 0.3333, 0.1257], ["Si", 0.1667, 0.6667, 0.1676], ["Si", 0.3333, 0.0, 0.1676], ["Si", 0.1667, 0.1667, 0.1676], ["Si", 0.3333, 0.5, 0.1676], ["Si", 0.5, 0.8333, 0.1676], ["Si", 0.5, 0.3333, 0.1676], ["Si", 0.6667, 0.6667, 0.1676], ["Si", 0.8333, 0.0, 0.1676], ["Si", 0.6667, 0.1667, 0.1676], ["Si", 0.8333, 0.5, 0.1676], ["Si", 0.0, 0.8333, 0.1676], ["Si", 0.0, 0.3333, 0.1676], ["C", 1.0, 0.5, 0.1814], ["C", 0.1667, 0.8333, 0.1814], ["C", 0.0, 0.0, 0.1814], ["C", 0.1667, 0.3333, 0.1814], ["C", 0.3333, 0.6667, 0.1814], ["C", 0.3333, 0.1667, 0.1814], ["C", 0.5, 0.5, 0.1814], ["C", 0.6667, 0.8333, 0.1814], ["C", 0.5, 1.0, 0.1814], ["C", 0.6667, 0.3333, 0.1814], ["C", 0.8333, 0.6667, 0.1814], ["C", 0.8333, 0.1667, 0.1814], ["Si", 1.0, 0.5, 0.2234], ["Si", 0.1667, 0.8333, 0.2234], ["Si", 0.0, 0.0, 0.2234], ["Si", 0.1667, 0.3333, 0.2234], ["Si", 0.3333, 0.6667, 0.2234], ["Si", 0.3333, 0.1667, 0.2234], ["Si", 0.5, 0.5, 0.2234], ["Si", 0.6667, 0.8333, 0.2234], ["Si", 0.5, 1.0, 0.2234], ["Si", 0.6667, 0.3333, 0.2234], ["Si", 0.8333, 0.6667, 0.2234], ["Si", 0.8333, 0.1667, 0.2234], ["C", 0.1667, 0.6667, 0.2374], ["C", 0.3333, 0.0, 0.2374], ["C", 0.1667, 0.1667, 0.2374], ["C", 0.3333, 0.5, 0.2374], ["C", 0.5, 0.8333, 0.2374], ["C", 0.5, 0.3333, 0.2374], ["C", 0.6667, 0.6667, 0.2374], ["C", 0.8333, 0.0, 0.2374], ["C", 0.6667, 0.1667, 0.2374], ["C", 0.8333, 0.5, 0.2374], ["C", 0.0, 0.8333, 0.2374], ["C", 0.0, 0.3333, 0.2374], ["H", 0.1667, 0.6667, 0.2612], ["H", 0.3333, 0.0, 0.2612], ["H", 0.1667, 0.1667, 0.2612], ["H", 0.3333, 0.5, 0.2612], ["H", 0.5, 0.8333, 0.2612], ["H", 0.5, 0.3333, 0.2612], ["H", 0.6667, 0.6667, 0.2612], ["H", 0.8333, 0.0, 0.2612], ["H", 0.6667, 0.1667, 0.2612], ["H", 0.8333, 0.5, 0.2612], ["H", 0.0, 0.8333, 0.2612], ["H", 0.0, 0.3333, 0.2612], ["Ti", 0.0988, 0.636, 0.9289], ["O", 0.2121, 0.0521, 0.912], ["O", 0.6595, 0.321, 0.6447], ["O", 0.6429, 0.4989, 0.6931], ["Ti", 0.5243, 0.8356, 0.9408], ["O", 0.5188, 0.4962, 0.6448], ["O", 0.1996, 0.7807, 0.7516], ["O", 0.7143, 0.6141, 0.8802], ["Ti", 0.6176, 0.1413, 0.9387], ["Ti", 0.9999, 0.4994, 0.6847], ["Ti", 0.1149, 0.878, 0.8847], ["O", 0.24, 0.8137, 0.9114], ["O", 0.2417, 0.8099, 0.8197], ["Si", 0.8683, 0.8505, 0.7716], ["Ti", 0.3156, 0.9985, 0.6699], ["O", 0.6342, 0.9951, 0.9189], ["N", 0.6847, 0.0086, 0.6897], ["O", 0.9249, 0.1172, 0.8495], ["Ti", 0.6898, 0.1781, 0.6741], ["O", 0.1352, 0.285, 0.8015], ["O", 0.0272, 0.6619, 0.7044], ["O", 0.6531, 0.8377, 0.9661], ["O", 0.9947, 0.7758, 0.9196], ["O", 0.1857, 0.1993, 0.8607], ["Ti", 0.0234, 0.0005, 0.7204], ["O", 0.7834, 0.4131, 0.8486], ["O", 0.2428, 0.0944, 0.8067], ["O", 0.0376, 0.3326, 0.7534], ["O", 0.7891, 0.8341, 0.9206], ["O", 0.3612, 0.3617, 0.9091], ["O", 0.4775, 0.4983, 0.9633], ["O", 0.9246, 0.5285, 0.7531], ["Ti", 0.6955, 0.9641, 0.7313], ["O", 0.8221, 0.16, 0.6441], ["O", 0.3502, 0.6734, 0.9631], ["O", 0.421, 0.17, 0.7468], ["O", 0.5025, 0.0011, 0.6453], ["N", 0.3547, 0.4491, 0.762], ["O", 0.3917, 0.8941, 0.6988], ["Ti", 0.5183, 0.6543, 0.771], ["O", 0.7899, 0.2968, 0.7912], ["Ti", 0.4926, 0.8231, 0.6726], ["Ti", 0.3379, 0.0109, 0.8219], ["Ti", 0.3011, 0.7525, 0.7888], ["N", 0.348, 0.1705, 0.6474], ["O", 0.8468, 0.1943, 0.9615], ["O", 0.9348, 0.5151, 0.9066], ["Ti", 0.1754, 0.3159, 0.6831], ["O", 0.8346, 0.3326, 0.696], ["O", 0.3574, 0.6972, 0.6449], ["O", 0.6798, 0.8797, 0.8634], ["Ti", 0.0946, 0.1203, 0.8186], ["O", 0.1518, 0.1502, 0.7446], ["N", 0.7016, 0.1254, 0.7483], ["Ti", 0.3478, 0.4876, 0.9353], ["O", 0.9706, 0.8032, 0.7501], ["O", 0.1718, 0.8228, 0.9646], ["O", 0.0142, 0.5022, 0.9627], ["Ti", 0.8662, 0.3301, 0.7554], ["O", 0.6924, 0.1416, 0.8626], ["Si", 0.1832, 0.4081, 0.7749], ["Ti", 0.6338, 0.105, 0.7879], ["O", 0.9845, 0.0064, 0.6418], ["O", 0.7117, 0.7084, 0.7782], ["N", 0.1733, 0.3413, 0.961], ["O", 0.5428, 0.166, 0.821], ["O", 0.4522, 0.7181, 0.7996], ["O", 0.8139, 0.6677, 0.6444], ["Ti", 0.3026, 0.9906, 0.94], ["O", 0.8272, 0.6776, 0.9642], ["O", 0.954, 0.9468, 0.8006], ["O", 0.1718, 0.5075, 0.9195], ["O", 0.9851, 0.9634, 0.9626], ["N", 0.8631, 0.9624, 0.7452], ["O", 0.1726, 0.3315, 0.6441], ["Ti", 0.8571, 0.5637, 0.8752], ["O", 0.1399, 0.4557, 0.6951], ["O", 0.5214, 0.1778, 0.6896], ["O", 0.5396, 0.7949, 0.7451], ["O", 0.7005, 0.0156, 0.8125], ["Si", 0.0275, 0.6881, 0.7402], ["O", 0.6606, 0.3033, 0.9627], ["Ti", 0.5062, 0.3257, 0.6702], ["O", 0.3443, 0.3269, 0.6986], ["Si", 0.0287, 0.1219, 0.8782], ["O", 0.491, 0.6767, 0.9134], ["N", 0.4816, 0.9853, 0.9623], ["O", 0.316, 0.1298, 0.9653], ["Si", 0.9015, 0.817, 0.9422], ["O", 0.5264, 0.2819, 0.8689], ["Ti", 0.3376, 0.9715, 0.732], ["Ti", 0.3587, 0.2092, 0.8902], ["O", 0.1844, 0.5542, 0.7855], ["O", 0.4266, 0.9654, 0.7809], ["Ti", 0.0267, 0.3255, 0.9384], ["O", 0.5351, 0.698, 0.6888], ["O", 0.2874, 0.0091, 0.8608], ["O", 0.4718, 0.1383, 0.9166], ["O", 0.0146, 0.718, 0.8609], ["Si", 0.7445, 0.0351, 0.8474], ["Ti", 0.6777, 0.6536, 0.6728], ["Ti", 0.8447, 0.9916, 0.6673], ["O", 0.1877, 0.8591, 0.6448], ["Si", 0.6408, 0.2541, 0.8505], ["O", 0.0075, 0.1995, 0.9065], ["Ti", 0.6656, 0.7461, 0.8911], ["Ti", 0.3391, 0.2788, 0.7401], ["N", 0.2084, 0.984, 0.7071], ["O", 0.8366, 0.848, 0.6903], ["O", 0.9925, 0.9536, 0.878], ["O", 0.6726, 0.8435, 0.6433], ["O", 0.0144, 0.1336, 0.6929], ["O", 0.001, 0.5071, 0.6449]]}, "definitions": "The barrier for holes is the channel's valence edge less the insulator's, and that for electrons is the insulator's conduction edge less the channel's. By our own rule, the glass's valence edge passes over one filled level for every 20 anions, which in oxides usually puts it 0.2 to 0.7 eV under the highest, and with nitrogen can put it further. Its conduction edge passes over up to as many empty levels that are spread over fewer than ten atoms.", "run_times": ["r²SCAN and HSE06 on the channel's crystal (8 atoms): 8 s on 16 vCPUs (Intel Xeon).", "melt, quench and vibrations of the glass with PET-MAD, 6 runs (102 atoms): 1,655 to 2,467 s each on 4 vCPUs (AMD EPYC).", "r²SCAN relaxation of the glass in the DFT code, 6 runs (102 atoms): 143 to 379 s each on 16 vCPUs (AMD EPYC, Intel Xeon).", "levels of the glass in the DFT code, once with HSE06 and twice with dielectric-dependent PBE0, 6 runs (102 atoms): 258 to 703 s each on 16 vCPUs (AMD EPYC, Intel Xeon).", "melt and quench of the insulator on the channel with PET-MAD, 10 runs (281 atoms): 1,160 to 2,213 s each on 16 vCPUs (AMD EPYC).", "r²SCAN relaxation of the stack in the DFT code, 10 runs (377 atoms): 191 to 463 s each on 16 vCPUs (AMD EPYC, Intel Xeon)."]}